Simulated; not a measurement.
{"material": "Sb(0001) on B-ended ZrB₂(0001) (aluminium diboride structure)", "family": "metal films on borides", "design": {"metal": "Sb(0001)", "substrate": "ZrB2(0001):B"}, "interface": "Sb(0001) on B-ended ZrB₂(0001) (aluminium diboride structure)", "metal_structure": "α-arsenic", "model": "A clean film on a clean face, at 0 K. It is strained to a common cell with at least six of its atoms to a layer, and never to a smaller one or a multiple of that, even where the two lattices match, so it usually meets the face at many different sites. The work of adhesion is the work to part them, or twice the metal's surface energy if that is less. The contact angle follows from it by the Young–Dupré equation.", "method": "r²SCAN+rVV10 with PAW at 450 eV, in the DFT code. The learned potential PET-MAD searched for the face's reconstruction and the film's placing, and DFT relaxed the lowest that it found, with the ceramic's lower half held and the film's outer layers rigid. There is no dipole correction. The metal's surface energy is for the film's own strain, by r²SCAN+rVV10, with its own PAW datasets and a smooth cutoff centred on 300 eV. The crystal was strained in the plane as the film is, and its planes' spacing was relaxed. A slab of eight such planes, with one cell in the plane and so no room to reconstruct, was relaxed, and counted from that crystal. With no strain that method gives 0.29 J/m², against 0.30 at 450 eV in the DFT code. Each material's crystal, the ceramic's surface energy and an insulator's band edges were calculated once beforehand, and aren't among this design's timed runs. The crystals and edges are from the DFT code, and a surface energy whose method isn't given above is from the DFT code.", "check_against_measurements": {"summary": "The work of adhesion was compared with published wetting, mostly read at second hand (Samsonov 1973, Passerone 2006 and 2007, and others). Nearly all is of liquid drops, whose works were divided by 0.78, the median ratio of the liquids' measured tensions to the calculated surface energies. On 18 pairs, changes were 1.21 J/m² off, against 1.36 for predicting none. All 18 were calculated to wet fully, though 13 were measured at over 90°, perhaps on oxidised faces. Each value is then twice the metal's surface energy, whatever the substrate. With one disputed pair, Cu on TiB₂, the method is no better than predicting no change. The height is unchecked. Those pairs are all on TiB₂, ZrB₂ and HfB₂, so the other borides are unchecked, as are films of Sb, Bi and compounds.", "properties": {"work of adhesion": {"bar": "missed, with an error in a change of 1.21 J/m² where at most 0.45 was allowed, and 55% of signs right where 80% were needed", "least_change_taken_as_resolved": "1.3 J/m²"}}}, "caution": "Some of these results are doubtful; see the notes after them.", "work_of_adhesion_J_per_m2": 0.44, "work_to_part_J_per_m2": 1.6, "work_to_part_before_sides_relax_J_per_m2": 1.79, "work_to_part_by_PET_MAD_J_per_m2": 0.65, "given_back_as_sides_relax_J_per_m2": {"film": 0.12, "ceramic": 0.07}, "contact_angle_degrees": 0, "metal_surface_energy_J_per_m2": 0.22, "ceramic_surface_energy_mean_of_both_faces_J_per_m2": 4.35, "first_layer_above_highest_ceramic_atom_angstrom": 2.14, "first_layer_to_nearest_ceramic_atom": {"Sb–B": {"least_angstrom": 2.32, "mean_angstrom": 2.39, "film_atoms": 7, "film_atoms_near_the_least": 7, "near_means_within_angstrom": 0.35}, "Sb–Zr": {"least_angstrom": 3.67, "mean_angstrom": 4.05, "film_atoms": 7, "film_atoms_near_the_least": 3, "near_means_within_angstrom": 0.35}}, "in_the_top_angstrom_of_a_cell_of_the_bare_face": "2 B", "area_angstrom2": 104.0, "film_principal_strains": [-0.0428, -0.0428], "angle_as_laid_between_film_shortest_in_plane_bond_and_face_shortest_repeat_degrees": 10.9, "k_mesh": [3, 3, 1], "crystals": ["Sb is indexed in R-3m, with a = 4.328 Å, c = 11.344 Å, as DFT relaxed it. It started from the Crystallography Open Database's entry 9009655, which PET-MAD relaxed first."], "structure_relaxed_by_PET_MAD": {"cell_angstrom": [[-9.492, 5.48, 0.0], [-9.492, -5.48, 0.0], [0.0, 0.0, 31.341]], "elements": ["B", "B", "B", "B", "B", "B", "B", "B", "B", "B", "B", "B", "B", "B", "B", "B", "B", "B", "B", "B", "B", "B", "B", "B", "Zr", "Zr", "Zr", "Zr", "Zr", "Zr", "Zr", "Zr", "Zr", "Zr", "Zr", "Zr", "B", "B", "B", "B", "B", "B", "B", "B", "B", "B", "B", "B", "B", "B", "B", "B", "B", "B", "B", "B", "B", "B", "B", "B", "Zr", "Zr", "Zr", "Zr", "Zr", "Zr", "Zr", "Zr", "Zr", "Zr", "Zr", "Zr", "B", "B", "B", "B", "B", "B", "B", "B", "B", "B", "B", "B", "B", "B", "B", "B", "B", "B", "B", "B", "B", "B", "B", "B", "Zr", "Zr", "Zr", "Zr", "Zr", "Zr", "Zr", "Zr", "Zr", "Zr", "Zr", "Zr", "Sb", "Sb", "Sb", "Sb", "Sb", "Sb", "Sb", "Sb", "Sb", "Sb", "Sb", "Sb", "Sb", "Sb", "Sb", "Sb", "Sb", "Sb", "Sb", "Sb", "Sb", "Sb", "Sb", "Sb", "Sb", "Sb", "Sb", "Sb", "Sb", "Sb", "Sb", "Sb", "Sb", "Sb", "Sb", "Sb", "Sb", "Sb", "Sb", "Sb", "Sb", "Sb"], "positions_angstrom": [[-15.835, -1.817, 14.239], [-12.624, -1.824, 14.246], [-11.081, 0.908, 14.204], [-11.031, -4.592, 14.234], [-9.481, -1.833, 14.301], [-7.945, 0.889, 14.256], [-17.399, 0.933, 14.284], [-6.329, -1.813, 14.268], [-4.74, 0.887, 14.232], [-14.234, 0.959, 14.231], [-12.646, 3.659, 14.186], [-9.501, 3.644, 14.194], [-14.244, -0.906, 14.313], [-11.104, -0.896, 14.234], [-9.5, 1.816, 14.218], [-9.5, -3.668, 14.207], [-7.901, -0.894, 14.203], [-6.313, 1.83, 14.304], [-15.803, 1.819, 14.227], [-4.71, -0.895, 14.226], [-3.159, 1.833, 14.291], [-12.664, 1.842, 14.22], [-11.063, 4.555, 14.204], [-7.91, 4.529, 14.262], [-15.818, 0.0, 12.537], [-12.672, 0.004, 12.52], [-11.074, 2.736, 12.451], [-11.067, -2.741, 12.533], [-9.502, -0.011, 12.515], [-7.907, 2.725, 12.524], [-7.907, -2.736, 12.545], [-6.327, 0.009, 12.528], [-4.743, 2.744, 12.561], [-14.24, 2.758, 12.504], [-3.148, 0.012, 12.508], [-9.472, 5.474, 12.508], [-6.324, 3.653, 10.738], [-12.656, -1.828, 10.739], [-11.075, 0.905, 10.724], [-1.575, 0.918, 10.732], [-9.489, -1.83, 10.743], [-7.908, 0.91, 10.734], [-7.904, -4.564, 10.74], [-6.331, -1.822, 10.739], [-4.745, 0.919, 10.737], [-14.242, 0.914, 10.731], [-3.166, -1.82, 10.72], [-9.483, 3.654, 10.723], [-14.239, -0.917, 10.747], [-11.077, -0.917, 10.733], [-9.486, 1.821, 10.726], [-9.488, -3.653, 10.732], [-7.908, -0.914, 10.732], [-6.323, 1.828, 10.745], [-6.329, -3.654, 10.735], [-4.746, -0.907, 10.73], [-3.164, 1.831, 10.743], [-12.661, 1.824, 10.724], [-1.577, -0.909, 10.723], [-7.902, 4.563, 10.735], [-15.82, 0.0, 8.962], [-12.656, -0.0, 8.962], [-11.074, 2.74, 8.962], [-11.074, -2.74, 8.962], [-9.492, 0.0, 8.962], [-7.91, 2.74, 8.962], [-7.91, -2.74, 8.962], [-6.328, -0.0, 8.962], [-4.746, 2.74, 8.962], [-4.746, -2.74, 8.962], [-3.164, -0.0, 8.962], [0.0, 0.0, 8.962], [-15.819, -1.826, 7.189], [-12.655, -1.826, 7.189], [-11.074, 0.914, 7.189], [-11.074, -4.566, 7.189], [-9.492, -1.826, 7.189], [-7.91, 0.914, 7.189], [-7.91, -4.566, 7.189], [-6.328, -1.826, 7.189], [-4.746, 0.914, 7.189], [-14.237, 0.914, 7.189], [-3.164, -1.826, 7.189], [-9.492, 3.654, 7.189], [-14.238, -0.914, 7.189], [-11.074, -0.914, 7.189], [-9.493, 1.826, 7.189], [-9.493, -3.654, 7.189], [-7.911, -0.914, 7.189], [-6.329, 1.826, 7.189], [-6.329, -3.654, 7.189], [-4.747, -0.914, 7.189], [-3.165, 1.826, 7.189], [-12.656, 1.826, 7.189], [-1.583, -0.914, 7.189], [-7.911, 4.566, 7.189], [-15.82, 0.0, 5.5], [-12.656, 0.0, 5.5], [-11.074, 2.74, 5.5], [-11.074, -2.74, 5.5], [-9.492, -0.0, 5.5], [-7.91, 2.74, 5.5], [-7.91, -2.74, 5.5], [-6.328, 0.0, 5.5], [-4.746, 2.74, 5.5], [-4.746, -2.74, 5.5], [-3.164, 0.0, 5.5], [-0.0, -0.0, 5.5], [-23.307, 4.872, 16.553], [-17.786, 0.179, 16.518], [-21.91, 1.059, 16.501], [-30.046, 2.608, 16.107], [-25.949, 1.725, 16.534], [-24.655, -2.151, 16.503], [-19.228, 4.101, 16.556], [-23.713, 2.548, 18.203], [-27.822, 3.262, 18.104], [-22.333, -1.356, 18.082], [-21.017, 5.817, 18.044], [-26.412, -0.622, 18.158], [-15.611, 0.967, 18.184], [-19.647, 1.76, 18.15], [-13.328, 1.765, 20.549], [-17.396, 2.548, 20.549], [-21.464, 3.33, 20.549], [-20.108, -0.584, 20.549], [-25.532, 4.113, 20.549], [-24.176, 0.199, 20.549], [-28.244, 0.982, 20.549], [-23.272, 4.896, 22.06], [-17.848, 0.199, 22.06], [-21.916, 0.982, 22.06], [-30.052, 2.548, 22.06], [-25.984, 1.765, 22.06], [-24.628, -2.15, 22.06], [-19.204, 4.113, 22.06], [-23.724, 2.548, 24.331], [-27.792, 3.33, 24.331], [-22.368, -1.367, 24.331], [-21.012, 5.679, 24.331], [-26.436, -0.584, 24.331], [-15.588, 0.982, 24.331], [-19.656, 1.765, 24.331], [-13.328, 1.765, 25.841], [-17.396, 2.548, 25.841], [-21.464, 3.33, 25.841], [-20.108, -0.584, 25.841], [-25.532, 4.113, 25.841], [-24.176, 0.199, 25.841], [-28.244, 0.982, 25.841]]}, "structure_relaxed_by_DFT": {"cell_angstrom": [[-9.492, 5.48, 0.0], [-9.492, -5.48, 0.0], [0.0, 0.0, 31.341]], "elements": ["B", "B", "B", "B", "B", "B", "B", "B", "B", "B", "B", "B", "B", "B", "B", "B", "B", "B", "B", "B", "B", "B", "B", "B", "Zr", "Zr", "Zr", "Zr", "Zr", "Zr", "Zr", "Zr", "Zr", "Zr", "Zr", "Zr", "B", "B", "B", "B", "B", "B", "B", "B", "B", "B", "B", "B", "B", "B", "B", "B", "B", "B", "B", "B", "B", "B", "B", "B", "Zr", "Zr", "Zr", "Zr", "Zr", "Zr", "Zr", "Zr", "Zr", "Zr", "Zr", "Zr", "B", "B", "B", "B", "B", "B", "B", "B", "B", "B", "B", "B", "B", "B", "B", "B", "B", "B", "B", "B", "B", "B", "B", "B", "Zr", "Zr", "Zr", "Zr", "Zr", "Zr", "Zr", "Zr", "Zr", "Zr", "Zr", "Zr", "Sb", "Sb", "Sb", "Sb", "Sb", "Sb", "Sb", "Sb", "Sb", "Sb", "Sb", "Sb", "Sb", "Sb", "Sb", "Sb", "Sb", "Sb", "Sb", "Sb", "Sb", "Sb", "Sb", "Sb", "Sb", "Sb", "Sb", "Sb", "Sb", "Sb", "Sb", "Sb", "Sb", "Sb", "Sb", "Sb", "Sb", "Sb", "Sb", "Sb", "Sb", "Sb"], "positions_angstrom": [[-15.84, -1.821, 14.235], [-12.632, -1.813, 14.243], [-11.088, 0.918, 14.187], [-11.042, -4.582, 14.229], [-9.479, -1.845, 14.255], [-7.948, 0.889, 14.253], [-17.402, 0.944, 14.256], [-6.345, -1.806, 14.223], [-4.727, 0.896, 14.235], [-14.238, 0.964, 14.234], [-12.649, 3.661, 14.183], [-9.51, 3.638, 14.193], [-14.259, -0.904, 14.281], [-11.106, -0.897, 14.237], [-9.508, 1.819, 14.197], [-9.495, -3.67, 14.204], [-7.91, -0.897, 14.202], [-6.308, 1.833, 14.28], [-15.805, 1.839, 14.228], [-4.716, -0.897, 14.234], [-3.153, 1.846, 14.248], [-12.667, 1.846, 14.195], [-11.071, 4.557, 14.198], [-7.912, 4.529, 14.259], [-15.826, 0.004, 12.548], [-12.68, 0.003, 12.519], [-11.078, 2.737, 12.464], [-11.066, -2.739, 12.533], [-9.504, -0.019, 12.514], [-7.903, 2.72, 12.526], [-7.909, -2.734, 12.519], [-6.328, 0.011, 12.537], [-4.743, 2.749, 12.564], [-14.251, 2.762, 12.498], [-3.151, 0.021, 12.501], [-9.472, 5.477, 12.513], [-6.328, 3.654, 10.74], [-12.657, -1.826, 10.74], [-11.076, 0.91, 10.727], [-1.579, 0.917, 10.734], [-9.492, -1.828, 10.742], [-7.91, 0.913, 10.738], [-7.908, -4.566, 10.742], [-6.331, -1.821, 10.738], [-4.747, 0.918, 10.737], [-14.242, 0.914, 10.734], [-3.166, -1.823, 10.723], [-9.488, 3.654, 10.727], [-14.241, -0.915, 10.746], [-11.08, -0.915, 10.736], [-9.49, 1.826, 10.73], [-9.492, -3.655, 10.733], [-7.91, -0.91, 10.734], [-6.325, 1.831, 10.745], [-6.327, -3.653, 10.735], [-4.747, -0.905, 10.733], [-3.166, 1.831, 10.742], [-12.66, 1.826, 10.728], [-1.58, -0.911, 10.727], [-7.904, 4.565, 10.74], [-15.82, 0.0, 8.962], [-12.656, 0.0, 8.962], [-11.074, 2.74, 8.962], [-11.074, -2.74, 8.962], [-9.492, 0.0, 8.962], [-7.91, 2.74, 8.962], [-7.91, -2.74, 8.962], [-6.328, 0.0, 8.962], [-4.746, 2.74, 8.962], [-4.746, -2.74, 8.962], [-3.164, 0.0, 8.962], [0.0, 0.0, 8.962], [-15.819, -1.826, 7.189], [-12.655, -1.826, 7.189], [-11.074, 0.914, 7.189], [-11.074, -4.566, 7.189], [-9.492, -1.826, 7.189], [-7.91, 0.914, 7.189], [-7.91, -4.566, 7.189], [-6.328, -1.826, 7.189], [-4.746, 0.914, 7.189], [-14.237, 0.914, 7.189], [-3.164, -1.826, 7.189], [-9.492, 3.654, 7.189], [-14.238, -0.914, 7.189], [-11.074, -0.914, 7.189], [-9.493, 1.826, 7.189], [-9.493, -3.654, 7.189], [-7.911, -0.914, 7.189], [-6.329, 1.826, 7.189], [-6.329, -3.654, 7.189], [-4.747, -0.914, 7.189], [-3.165, 1.826, 7.189], [-12.656, 1.826, 7.189], [-1.583, -0.914, 7.189], [-7.911, 4.566, 7.189], [-15.82, 0.0, 5.5], [-12.656, 0.0, 5.5], [-11.074, 2.74, 5.5], [-11.074, -2.74, 5.5], [-9.492, 0.0, 5.5], [-7.91, 2.74, 5.5], [-7.91, -2.74, 5.5], [-6.328, 0.0, 5.5], [-4.746, 2.74, 5.5], [-4.746, -2.74, 5.5], [-3.164, 0.0, 5.5], [-0.0, 0.0, 5.5], [-23.226, 4.876, 16.517], [-17.884, 0.158, 16.461], [-21.962, 0.865, 16.421], [-30.038, 2.603, 16.127], [-26.002, 1.748, 16.504], [-24.502, -2.262, 16.411], [-19.207, 4.152, 16.506], [-23.684, 2.511, 18.064], [-27.913, 3.243, 18.129], [-22.226, -1.545, 18.248], [-20.96, 5.893, 18.096], [-26.29, -0.688, 18.005], [-15.666, 0.886, 18.076], [-19.74, 1.814, 18.035], [-13.322, 1.758, 20.517], [-17.39, 2.54, 20.517], [-21.458, 3.323, 20.517], [-20.102, -0.591, 20.517], [-25.526, 4.106, 20.517], [-24.17, 0.192, 20.517], [-28.238, 0.975, 20.517], [-23.266, 4.889, 22.027], [-17.842, 0.192, 22.027], [-21.91, 0.975, 22.027], [-30.046, 2.54, 22.027], [-25.978, 1.758, 22.027], [-24.622, -2.157, 22.027], [-19.198, 4.106, 22.027], [-23.718, 2.54, 24.298], [-27.786, 3.323, 24.298], [-22.362, -1.374, 24.298], [-21.006, 5.672, 24.298], [-26.43, -0.591, 24.298], [-15.582, 0.975, 24.298], [-19.65, 1.758, 24.298], [-13.322, 1.758, 25.808], [-17.39, 2.54, 25.808], [-21.458, 3.323, 25.808], [-20.102, -0.591, 25.808], [-25.526, 4.106, 25.808], [-24.17, 0.192, 25.808], [-28.238, 0.975, 25.808]]}, "work_of_adhesion_is_capped": "The calculated work to part is larger than the metal's own work of cohesion, so the work of adhesion is the latter. The work to part is the interface's, and a margin of under about 0.1 J/m² doesn't settle which would break first.", "notes_on_the_results": {"warnings": ["To fit the cell, the film's area is reduced by over 5%. The metal's surface energy is that strained film's. The comparison with measurements used unstrained ones, so it doesn't test this one.", "The work to part, the contact angle and any cap on the work of adhesion are the strained film's too. A thick film or a drop would shed the strain, and its values would need a less strained cell."]}, "run_times": ["search of a film's placings with PET-MAD (150 atoms): 64 s on 16 vCPUs (AMD EPYC).", "r²SCAN+rVV10 relaxation of a slab, 5 runs (42 to 150 atoms): 37 to 730 s each on 16 vCPUs (AMD EPYC, Intel Xeon).", "r²SCAN+rVV10 relaxation of a metal's crystal and slab, 2 runs (2 to 8 atoms): 34 to 59 s each on 16 vCPUs (Intel Xeon)."]}